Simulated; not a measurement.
{"formula": "NbMnNi14", "space_group": "P4/mmm", "property": "relaxed structure and formation energy", "method": {"name": "r²SCAN", "program": "dft", "known_error": "On magnetic metals in our tests, it missed measured formation enthalpies by 0.08 eV per atom and volumes by 2% on average. Its competing phases and elements may have used any of our builds. Put on one zero, their energies agreed within 0.13 meV per atom in nine of ten, but about one magnetic run in fifty ended in another state."}, "notes": ["A learned potential took the relaxation's first steps, and DFT finished it. No distortion of lower symmetry was looked for, except any that an order of spins or orbitals brings, so the crystal may be unstable against one.", "The hull is built from a list of measured and predicted phases of these elements, in the same method. Most of those were relaxed by a learned potential and then loosely by DFT, which in a few left the potential's cell as it was.", "In our tests the cohesive energies of 22 transition metals missed by 0.4 eV per atom on average, and a compound carries its elements' errors in proportion.", "The states at the Fermi level are averaged over about 0.1 eV.", "A label such as Ni1 counts that element's sites, in the structure's order.", "The formation energy is relative to bcc Nb, antiferromagnetic δ-Mn (lower in r²SCAN than its usual form) and ferromagnetic fcc Ni.", "Our list of phases has no other structure of this formula, so none was compared.", "r²SCAN can give a metal moments that are too large, or that the real one lacks, and can choose the wrong order."], "values": {"formation_energy_eV_per_atom": -0.076, "energy_above_hull_meV_per_atom": 45, "cohesive_energy_eV_per_atom": 4.75, "band_gap_eV": 0.0, "states_at_fermi_level_per_eV_per_atom": 1.11, "unenhanced_sommerfeld_coefficient_mJ_per_K2_per_mol_of_atoms": 2.61, "density_g_per_cm3": 9.06, "volume_Å3_per_atom": 11.1, "magnetic_order": "ferromagnetic", "kind_of_order_is_decided_in_this_method": true, "net_moment_μB_per_formula_unit": 11.06, "dimensions_of_bonding": 3, "is_polar": false, "nearest_neighbours_Å": {"Ni–Ni": 2.45, "Mn–Ni": 2.51, "Nb–Ni": 2.51}, "neighbours": {"Nb": "12 Ni (4 at 2.51 and 8 at 2.55 Å) [cuboctahedron]", "Mn": "12 Ni (4 at 2.51 and 8 at 2.54 Å) [cuboctahedron]", "Ni1, Ni2 and Ni3": "12 Ni at 2.45 to 2.51 Å [cuboctahedron]", "Ni4": "2 Nb at 2.51 Å, 2 Mn at 2.51 Å and 8 Ni at 2.55 Å [cuboctahedron]", "Ni5": "10 Ni at 2.45 to 2.55 Å, 1 Mn at 2.54 Å and 1 Nb at 2.55 Å [cuboctahedron]"}, "shortest_distances_of_other_pairs_Å": {"Nb–Mn": 3.54}, "lowest_mixture_of_other_formulas": [{"formula": "Ni", "share_of_atoms": 0.5}, {"formula": "MnNi3", "space_group": "Pm-3m", "share_of_atoms": 0.25, "formation_energy_eV_per_atom": -0.203, "structure_is_from": "the Materials Project"}, {"formula": "NbNi3", "space_group": "Pmmn", "share_of_atoms": 0.25, "formation_energy_eV_per_atom": -0.281, "structure_is_from": "the Materials Project"}], "energy_above_that_mixture_meV_per_atom": 45}, "structure": {"cell": {"a": 5.012, "c": 7.073}, "sites": [["Nb", "1a", 0, 0, 0], ["Mn", "1c", 0.5, 0.5, 0], ["Ni", "1b", 0, 0, 0.5], ["Ni", "1d", 0.5, 0.5, 0.5], ["Ni", "2e", 0, 0.5, 0.5], ["Ni", "2f", 0, 0.5, 0], ["Ni", "8r", 0.2516, 0.2516, 0.2583]], "relaxed_in": "r²SCAN", "before_relaxation": {"source": "a calculated one from the Alexandria database", "space_group": "P4/mmm", "cell": {"a": 5.068, "c": 7.111}, "sites": [["Nb", "1a", 0, 0, 0], ["Mn", "1c", 0.5, 0.5, 0], ["Ni", "1b", 0, 0, 0.5], ["Ni", "1d", 0.5, 0.5, 0.5], ["Ni", "2e", 0, 0.5, 0.5], ["Ni", "2f", 0, 0.5, 0], ["Ni", "8r", 0.2525, 0.2525, 0.2562]]}}, "run_times": {"relaxation_and_ground_state": ["The learned potential PET-OMat, first guess at the structure, which DFT may not use (16 atoms): 7 s on 4 vCPUs (AMD EPYC).", "r²SCAN single point, 7 runs (16 atoms, spin-polarised): from 31 s (250 k-points, light settings) to 48 s (200 k-points, light settings) on 4 vCPUs (Intel Xeon), summing to 4.5 min.", "r²SCAN single point, 2 runs (spin-polarised): 67 s (16 atoms, 1,210 k-points) and 4.4 min (32 atoms, 432 k-points) on 16 vCPUs (Intel Xeon).", "r²SCAN relaxation (16 atoms, 216 k-points, spin-polarised, 5 steps): 23 s on 16 vCPUs (Intel Xeon).", "r²SCAN single point, 6 runs (spin-polarised, light settings): from 43 s (32 atoms, 5×5×5 k-mesh) to 4.5 min (64 atoms, 50 k-points) on 16 vCPUs (Intel Xeon), summing to 9.9 min.", "r²SCAN relaxation, with its SCF unconverged (32 atoms, 108 k-points, spin-polarised, 3 steps): 18 min on 16 vCPUs (Intel Xeon).", "r²SCAN relaxation (32 atoms, 108 k-points, spin-polarised, 6 steps): 56 min on 32 vCPUs (Intel Xeon).", "r²SCAN single point with band energies (16 atoms, 1,210 k-points, bands at 144 k-points, spin-polarised): 85 s on 16 vCPUs (Intel Xeon).", "Together these used 40 vCPU-hours."]}}